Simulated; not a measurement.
{"material": "amorphous SiO₂/largely crystalline HfO₂ with an oxide layer of 75% Pr and 25% Gd", "family": "dipole layers between amorphous silica and largely crystalline hafnia", "design": {"dopant": "Pr", "codopant": "Gd", "share": 25}, "added_cations_1e14_per_cm2": {"Gd": 1.81, "Pr": 5.44}, "method": "Learned potentials made this structure. NEP89 quenched the two films, and PET-MAD relaxed them, and then, with every mass set to 25 u, melted the middle of the stack at 5000 K, held it at 3200 K for 4.5 ps, cooled it to 1400 K in 9 ps and then to 100 K, and relaxed it. r²SCAN in VASP at 420 eV (PAW, Γ point, dipole correction) then relaxed it for up to 12 steps, towards 0.12 eV/Å. Atoms tagged 0 stayed where the potentials put them, and those tagged 2 moved as one body. A threshold shift is the vacuum step of a blank, which is the same stack with a layer of HfO₂, less this stack's. The learned potential is poor for open 4f shells, so it melted Y in place of Gd, and only the DFT relaxation tells the two apart. There Gd is trivalent, with its 4f electrons held in the core, so their levels are left out of the gap. The learned potential is poor for open 4f shells, so it melted La in place of Pr, and only the DFT relaxation tells the two apart. There Pr is trivalent, with its 4f electrons held in the core, so their levels are left out of the gap. Our DFT code has no PAW file of Eu, Gd or Yb with 4f in the core, so VASP calculated these cells. The undoped ones are our DFT code's.", "check_against_measurements": "This method missed its check: for six elements, differences between mean shifts were 0.32 V off, where 0.25 was allowed and predicting no change gives 0.44. That supports a large change's direction, and not its size. The other quantities are unchecked. Measured with Gd alone, in other stacks: about −0.35 V from a cap of unknown dose, though +0.11 V without the gate's silicon overlayer (Caraveo-Frescas et al., Applied Physics Letters, 2012). No measured shift was compared for Pr.", "limits": "There is no silicon channel, gate metal or fixed charge, and the layer was put at the interface by hand. The potentials have no explicit long-range electrostatics. PET-MAD's energies favour large dipoles more than r²SCAN's do, so it probably exaggerates differences between layers. The slab's free faces can set its gap. The melt's height is fixed by an assumed volume for each oxide, which the added thickness mostly repeats.", "note": "This is one small glass. Its step scatters from glass to glass by 0.6 to 1.2 V, depending on the layer, so only the mean of many is a prediction. A state's shares are of its weight inside VASP's PAW spheres, and another division would give other shares.", "caution": "Some of these results are doubtful; see the notes after them.", "zero_of_the_shifts": "The blank only adds HfO₂ to HfO₂, which should shift nothing, yet its vacuum step lies 0.26 ± 0.05 V from that of the stack with no layer, for an unknown cause. So the zero of these shifts is unsure by about that much, and those from the blank were mostly more negative than the measured ones.", "threshold_shift_of_all_cells_V": {"mean": -0.551, "standard_error": 0.065, "cells": 128, "mean_from_the_stack_with_no_layer": -0.287}, "r2SCAN": {"vacuum_step_hafnia_less_silica_eV": -1.349, "slab_gap_eV": 4.33, "highest_filled_state_shares": {"O": 0.91, "Si": 0.0, "Hf": 0.07, "Gd": 0.01, "Pr": 0.01}, "lowest_empty_state_shares": {"O": 0.15, "Si": 0.01, "Hf": 0.37, "Gd": 0.1, "Pr": 0.37}, "threshold_shift_V": -0.655, "largest_force_left_eV_per_angstrom": 0.136, "dopants": {"Gd": {"effective_coordination_number": 6.11, "oxygen_bond_angstrom": 2.329, "share_of_its_oxygens_on_Si": 0.31, "share_of_its_oxygens_on_Hf": 0.69}, "Pr": {"effective_coordination_number": 5.97, "oxygen_bond_angstrom": 2.445, "share_of_its_oxygens_on_Si": 0.58, "share_of_its_oxygens_on_Hf": 0.55}}, "Si_O_Si_bridges": 39, "oxygens_on_one_Si": 18, "O_O_bonds": 0}, "structure_from_the_learned_potentials": {"cell_angstrom": [10.5, 10.5, 30.0], "elements": "O O Si O Si Si Si O O O O Si O O O O O O O Si O Si O Si O Si Si O O Si O Si O O O O O Si O O Si O Si Si O O Si O O O O Si Si O O O Si O Si O O O O O O O O Si O Si Si O Hf O O Hf O Hf O O Hf O Hf O O O O O Hf Hf O O Hf O O O O Hf O O Hf O O O O O O O Hf Hf O O O O Hf O Hf O Hf Hf O O Hf Hf Hf O O Hf O O Hf O Hf O O O O Hf O Hf O O O O O O O Gd O O O Pr Pr O Pr Pr Pr O Pr O Gd O O O", "tags": "01110001101101101001010101101101101111000100010111111011000110001001110122111111122221211221121121211211112212212122222112221121222221112211212111111111111111111111", "positions_angstrom": [[1.367, 3.552, 9.229], [1.465, 1.522, 11.118], [6.804, 4.976, 9.786], [7.612, 3.763, 15.325], [2.68, 0.043, 7.434], [1.785, 3.06, 7.732], [7.221, 2.867, 6.118], [4.408, 10.418, 13.155], [9.463, 7.664, 11.112], [1.906, 1.447, 7.666], [5.16, 0.446, 10.541], [4.838, 9.813, 11.701], [5.672, 4.278, 8.821], [10.426, 9.639, 14.542], [8.414, 6.845, 20.692], [3.459, 10.0, 8.78], [0.903, 1.876, 13.85], [0.466, 3.497, 6.807], [2.461, 7.602, 8.759], [10.48, 6.522, 17.117], [6.526, 1.433, 5.716], [0.715, 8.355, 13.812], [8.234, 2.994, 7.47], [6.75, 0.032, 10.489], [9.153, 5.465, 6.74], [6.107, 6.01, 12.557], [8.374, 2.685, 11.207], [6.089, 9.77, 6.95], [7.603, 1.27, 10.967], [4.204, 1.402, 13.909], [8.081, 5.749, 9.058], [10.433, 9.018, 11.072], [9.694, 2.744, 10.288], [5.876, 3.805, 6.33], [10.189, 8.007, 16.617], [10.001, 7.207, 13.695], [6.083, 5.943, 10.912], [0.755, 2.903, 10.547], [10.291, 7.312, 8.053], [7.688, 7.738, 7.528], [4.943, 3.433, 7.641], [6.512, 9.502, 11.813], [8.811, 6.591, 7.861], [9.366, 3.856, 6.587], [3.839, 0.305, 6.286], [3.952, 8.654, 10.961], [5.399, 0.698, 6.682], [3.352, 2.294, 12.857], [1.169, 3.707, 11.962], [9.357, 5.197, 12.219], [4.853, 6.573, 13.383], [6.154, 3.706, 14.579], [9.067, 6.741, 12.389], [5.242, 8.067, 8.74], [7.368, 3.773, 10.668], [3.374, 1.148, 15.275], [3.756, 8.474, 9.312], [8.5, 3.417, 5.198], [6.584, 8.789, 8.118], [6.376, 4.522, 13.184], [2.013, 7.832, 14.635], [1.533, 9.385, 7.137], [3.312, 3.668, 7.431], [7.314, 9.8, 9.166], [5.581, 2.228, 14.123], [0.505, 9.265, 9.53], [5.182, 1.82, 7.873], [6.964, 10.162, 16.489], [8.724, 2.557, 12.782], [1.772, 2.252, 12.571], [1.046, 8.33, 8.316], [9.546, 10.205, 11.643], [8.459, 9.623, 23.268], [4.961, 0.558, 24.795], [7.498, 6.89, 12.955], [10.218, 9.991, 16.556], [1.509, 1.715, 20.851], [6.667, 7.948, 20.742], [8.534, 9.285, 21.203], [1.533, 6.04, 17.228], [10.187, 2.664, 20.689], [10.206, 5.49, 22.986], [1.454, 4.371, 23.272], [3.209, 0.235, 22.983], [3.207, 5.482, 22.977], [10.181, 9.234, 19.126], [10.209, 0.24, 22.975], [3.237, 4.254, 19.236], [1.65, 2.263, 15.931], [6.709, 6.958, 24.368], [1.457, 0.557, 24.796], [9.497, 5.515, 16.29], [8.464, 0.036, 19.632], [1.454, 2.999, 24.746], [1.558, 10.457, 17.04], [1.674, 6.826, 20.188], [4.954, 3.0, 24.75], [8.399, 5.311, 19.39], [3.206, 2.956, 22.79], [7.185, 6.368, 18.072], [6.704, 2.762, 20.692], [8.456, 5.81, 24.802], [3.419, 9.161, 18.972], [1.21, 4.197, 20.962], [4.94, 9.354, 21.143], [1.497, 9.243, 21.109], [10.207, 8.213, 22.789], [6.708, 8.212, 22.785], [5.088, 0.134, 19.407], [10.208, 6.96, 24.374], [4.958, 5.809, 24.791], [6.918, 3.928, 18.951], [10.209, 2.964, 22.788], [8.397, 4.153, 21.141], [3.209, 6.955, 24.365], [3.208, 8.208, 22.781], [10.209, 1.707, 24.37], [6.71, 0.239, 22.978], [6.709, 1.705, 24.373], [3.365, 2.745, 20.633], [8.437, 1.564, 21.04], [8.459, 0.557, 24.796], [1.458, 9.622, 23.267], [3.208, 1.705, 24.374], [1.324, 4.78, 18.93], [4.974, 6.901, 20.236], [8.457, 8.252, 24.741], [3.241, 8.008, 20.646], [4.957, 8.25, 24.739], [8.46, 2.999, 24.743], [4.957, 4.367, 23.271], [6.709, 5.486, 22.98], [8.458, 4.374, 23.273], [5.501, 10.249, 17.217], [5.064, 1.524, 20.932], [7.125, 8.827, 15.59], [1.46, 8.25, 24.74], [4.959, 9.621, 23.267], [3.476, 1.349, 19.056], [10.362, 7.889, 20.549], [1.46, 5.809, 24.797], [5.154, 4.533, 15.579], [6.703, 2.96, 22.792], [9.849, 3.903, 19.003], [7.34, 0.937, 15.57], [10.003, 1.292, 19.049], [1.482, 3.168, 17.654], [1.544, 0.206, 19.322], [4.373, 6.993, 16.54], [1.076, 8.717, 12.245], [6.835, 1.328, 19.07], [8.367, 2.493, 17.242], [3.519, 9.152, 16.45], [10.086, 6.426, 18.76], [10.018, 4.128, 14.064], [4.999, 5.409, 18.352], [8.409, 0.318, 13.434], [5.04, 4.033, 21.139], [7.264, 6.582, 15.791], [8.344, 10.286, 17.465], [3.34, 5.87, 14.952], [1.865, 4.061, 15.02], [6.765, 9.257, 19.326], [10.162, 1.602, 16.053]]}, "structure_after_r2SCAN": {"cell_angstrom": [10.5, 10.5, 30.0], "elements": "O O Si O Si Si Si O O O O Si O O O O O O O Si O Si O Si O Si Si O O Si O Si O O O O O Si O O Si O Si Si O O Si O O O O Si Si O O O Si O Si O O O O O O O O Si O Si Si O Hf O O Hf O Hf O O Hf O Hf O O O O O Hf Hf O O Hf O O O O Hf O O Hf O O O O O O O Hf Hf O O O O Hf O Hf O Hf Hf O O Hf Hf Hf O O Hf O O Hf O Hf O O O O Hf O Hf O O O O O O O Gd O O O Pr Pr O Pr Pr Pr O Pr O Gd O O O", "tags": "01110001101101101001010101101101101111000100010111111011000110001001110122111111122221211221121121211211112212212122222112221121222221112211212111111111111111111111", "positions_angstrom": [[1.367, 3.552, 9.229], [1.539, 1.357, 10.872], [6.849, 4.909, 9.759], [7.742, 3.416, 15.154], [2.68, 0.043, 7.434], [1.785, 3.06, 7.732], [7.221, 2.867, 6.118], [4.504, 10.089, 13.182], [9.5, 7.582, 11.025], [1.906, 1.447, 7.666], [5.223, 0.313, 10.647], [4.935, 9.571, 11.692], [5.672, 4.278, 8.821], [10.604, 9.267, 14.417], [8.666, 6.383, 20.372], [3.459, 10.0, 8.78], [0.982, 1.405, 13.582], [0.466, 3.497, 6.807], [2.461, 7.602, 8.759], [10.633, 6.132, 16.77], [6.526, 1.433, 5.716], [0.907, 8.044, 13.647], [8.234, 2.994, 7.47], [6.83, -0.097, 10.581], [9.153, 5.465, 6.74], [6.279, 5.833, 12.54], [8.416, 2.581, 11.14], [6.089, 9.77, 6.95], [7.63, 1.164, 11.093], [4.315, 1.132, 13.76], [8.081, 5.749, 9.058], [10.466, 8.929, 11.032], [9.715, 2.532, 10.185], [5.876, 3.805, 6.33], [10.577, 7.63, 16.295], [10.315, 6.788, 13.471], [6.151, 5.847, 10.92], [0.763, 2.756, 10.46], [10.291, 7.312, 8.053], [7.688, 7.738, 7.528], [4.943, 3.433, 7.641], [6.563, 9.194, 11.718], [8.811, 6.591, 7.861], [9.366, 3.856, 6.587], [3.839, 0.305, 6.286], [3.933, 8.524, 10.952], [5.399, 0.698, 6.682], [3.442, 1.953, 12.667], [1.233, 3.45, 11.919], [9.51, 5.014, 11.843], [5.138, 6.419, 13.507], [6.284, 3.4, 14.431], [9.228, 6.52, 12.201], [5.242, 8.067, 8.74], [7.41, 3.644, 10.548], [3.51, 0.918, 15.14], [3.756, 8.474, 9.312], [8.5, 3.417, 5.198], [6.584, 8.789, 8.118], [6.463, 4.3, 13.086], [2.257, 7.541, 14.405], [1.533, 9.385, 7.137], [3.312, 3.668, 7.431], [7.314, 9.8, 9.166], [5.664, 1.986, 13.93], [0.505, 9.265, 9.53], [5.182, 1.82, 7.873], [7.082, 9.806, 16.12], [8.886, 2.594, 12.687], [1.869, 1.954, 12.37], [1.046, 8.33, 8.316], [9.578, 10.094, 11.598], [8.679, 9.137, 22.802], [5.181, 0.073, 24.329], [7.729, 6.587, 12.944], [10.404, 9.564, 16.445], [1.724, 1.346, 20.439], [6.878, 7.435, 20.236], [8.799, 8.815, 20.742], [1.657, 5.537, 16.793], [10.379, 2.232, 20.241], [10.426, 5.005, 22.52], [1.674, 3.886, 22.806], [3.429, -0.251, 22.518], [3.427, 4.997, 22.511], [10.372, 8.818, 18.651], [10.429, -0.246, 22.51], [3.381, 3.826, 18.883], [1.714, 1.835, 15.655], [6.928, 6.473, 23.902], [1.676, 0.071, 24.33], [9.514, 5.254, 15.993], [8.652, -0.398, 19.237], [1.674, 2.513, 24.28], [1.768, 10.141, 16.675], [1.888, 6.402, 19.729], [5.173, 2.515, 24.284], [8.607, 4.908, 19.025], [3.426, 2.471, 22.324], [7.285, 6.117, 18.026], [6.917, 2.303, 20.264], [8.675, 5.325, 24.336], [3.623, 8.772, 18.564], [1.326, 3.8, 20.548], [5.146, 8.885, 20.702], [1.687, 8.782, 20.675], [10.427, 7.728, 22.323], [6.927, 7.726, 22.319], [5.291, -0.312, 19.023], [10.428, 6.475, 23.908], [5.178, 5.324, 24.325], [7.146, 3.513, 18.529], [10.429, 2.478, 22.322], [8.608, 3.683, 20.703], [3.428, 6.47, 23.899], [3.428, 7.722, 22.315], [10.429, 1.221, 23.904], [6.929, -0.246, 22.512], [6.928, 1.219, 23.908], [3.597, 2.288, 20.206], [8.647, 1.114, 20.614], [8.679, 0.072, 24.33], [1.678, 9.136, 22.801], [3.428, 1.22, 23.908], [1.497, 4.355, 18.564], [5.128, 6.444, 19.88], [8.677, 7.767, 24.276], [3.445, 7.567, 20.205], [5.177, 7.765, 24.273], [8.68, 2.513, 24.278], [5.177, 3.882, 22.805], [6.928, 5.001, 22.514], [8.678, 3.888, 22.808], [5.642, 9.892, 16.886], [5.291, 1.072, 20.541], [7.18, 8.454, 15.277], [1.68, 7.765, 24.274], [5.179, 9.136, 22.802], [3.72, 0.95, 18.662], [10.556, 7.469, 20.12], [1.68, 5.324, 24.332], [5.288, 4.185, 15.484], [6.923, 2.475, 22.327], [10.018, 3.486, 18.571], [7.41, 0.624, 15.268], [10.196, 0.84, 18.626], [1.649, 2.702, 17.373], [1.799, -0.199, 18.948], [4.578, 6.618, 16.401], [1.169, 8.551, 12.11], [7.033, 0.914, 18.673], [8.451, 2.068, 16.955], [3.699, 8.852, 16.082], [10.277, 6.032, 18.41], [10.182, 4.131, 13.849], [5.21, 4.885, 18.118], [9.092, 0.468, 13.544], [5.28, 3.59, 20.649], [7.053, 6.284, 15.598], [8.46, 9.882, 17.092], [3.406, 5.503, 14.869], [1.908, 3.645, 14.74], [6.967, 8.858, 18.944], [10.232, 1.148, 15.743]]}, "notes_on_the_results": {"known_limit": "Where our DFT code holds a lanthanide's 4f shell in the core, it uses pslibrary's PAW files with an added f projector. That projector was set by agreement with VASP, so a repeat in VASP isn't wholly independent. "}, "run_times": ["melt and quench of 2 cells with the learned potential PET-MAD, 64 runs (164 atoms): 1,934 to 5,823 s each on 4 vCPUs (AMD EPYC, Intel Xeon).", "r²SCAN relaxation in VASP, 128 runs (164 atoms): 898 to 4,539 s each on 16 vCPUs (AMD EPYC, Intel Xeon).", "HSE06 single point in VASP, 4 runs (164 atoms): 1,324 to 2,390 s each on 16 vCPUs (AMD EPYC, Intel Xeon)."]}